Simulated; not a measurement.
{"material": "amorphous Ga₀.₆Ti₀.₄O₁.₀₃N₀.₄₄ on GaN", "family": "amorphous insulators on GaN and silicon carbide", "design": {"channel": "GaN", "host": "Ga", "guest": "Ti", "share": 0.4, "nitrogen": 0.3}, "what": "band alignment of amorphous Ga₀.₆Ti₀.₄O₁.₀₃N₀.₄₄ on GaN(0001)", "method": "The line-up is the mean of 10 stacks in r²SCAN, and the insulator's edges are the median of 6 vibrating cells in dielectric-dependent PBE0. All were quenched with the learned potential PET-MAD. The channel's edges are HSE06's, with spin–orbit coupling. The code is our DFT code, but for the channel's lattice and spin–orbit shift and the permittivity, which are VASP's. The interfaces are abrupt, with no interlayer. A stack has a gap if r²SCAN gives it over 0.3 eV at its one k-point. The others are averaged in, and the barriers are unsound if they are the majority. The optical permittivity is from r²SCAN in VASP.", "check_against_measurements": {"summary": "Barriers for holes were compared with 18 photoemission values from three groups, mostly of simple oxides on GaN. A change of insulator within one group's values was 0.63 eV off, against 1.03 eV for predicting no change, but among the metal oxides alone it was hardly better than predicting no change. Barriers for electrons failed the same check (1.6 eV off, no better than no change), and oxynitrides, the interface's own dipole and the other properties are unchecked.", "properties": {"barrier for holes": {"bar": "missed, with an error in a change of 0.63 eV, where 0.5 was allowed and predicting no change gives 1.03", "least_change_taken_as_resolved": "0.65 eV"}}, "failed": {"barrier for electrons": "an error in a change of 1.63 eV, against a bar of 0.50 and 1.60 for predicting no change"}}, "known_limit": "Against 12 measured cases on GaN and SiC, ten of this method's conduction edges were within about 0.8 eV, as often high as low. MgO's was about 3 eV too low, and that of an oxide of Al and Ti 1.5 eV too high. So a change in the barrier for electrons between insulators was no better than predicting none.", "caveats": ["By our own rule, a cell is partly crystallised if its cations' strongest Bragg peak is over half a perfect crystal's. Glassy ones have 0.15 to 0.4 of it, and some lie between.", "The hybrid's gaps of these glasses can miss those of real films by about 2 eV either way. Silica's is 9.9 eV against a measured 8.9 (Afanas'ev and Stesmans, 2000), and MgO's barriers on GaN are 2.3 eV for holes and 0.1 for electrons, against a measured 1.2 and 2.8 (Supardan and colleagues, 2019)."], "against_photoemission": "This very pair wasn't compared. In the check's Ga₂O₃ on GaN, the insulator's conduction edge over the channel's valence edge is 0.38 eV below one group's measured value, and the barrier for holes is within 0.1 eV of one group's measured value. Nitrogen moves the valence edge, and this design may miss by another amount.", "percent_of_stacks_with_a_gap": 90.0, "channel_gap_ev": 3.154, "values": {"electron_barrier_ev": 0.783, "hole_barrier_ev": -0.015, "insulator_gap_ev": 3.923, "density_g_cm3": 4.525, "optical_permittivity": 4.851}, "standard_errors_of_sampling": {"electron_barrier_ev": 0.089, "hole_barrier_ev": 0.085, "insulator_gap_ev": 0.055, "density_g_cm3": 0.035, "optical_permittivity": 0.015}, "partly_crystallised_but_counted_with_the_rest": {"stacks": "0 of 10", "cells_of_the_glass": "0 of 6"}, "definitions": "The barrier for holes is the channel's valence edge less the insulator's, and that for electrons is the insulator's conduction edge less the channel's. By our own rule, the glass's valence edge passes over one filled level for every 20 anions, which in oxides usually puts it 0.2 to 0.7 eV under the highest, and with nitrogen can put it further. Its conduction edge passes over up to as many empty levels that are spread over fewer than ten atoms.", "run_times": ["r²SCAN and HSE06 on the channel's crystal in our DFT code (4 atoms): 11 s on 16 vCPUs (Intel Xeon).", "melt, quench and vibrations of the glass with PET-MAD, 6 runs (119 atoms): 2,695 to 4,196 s each on 4 vCPUs (AMD EPYC).", "r²SCAN relaxation of the glass in our DFT code, 6 runs (119 atoms): 353 to 992 s each on 16 vCPUs (Intel Xeon).", "levels of the glass in our DFT code, once with HSE06 and twice with dielectric-dependent PBE0, 6 runs (119 atoms): 657 to 933 s each on 16 vCPUs (Intel Xeon).", "melt and quench of the insulator on the channel with PET-MAD, 10 runs (300 atoms): 1,339 to 2,531 s each on 16 vCPUs (AMD EPYC).", "r²SCAN relaxation of the stack in our DFT code, 10 runs (390 atoms): 458 to 1,403 s each on 16 vCPUs (Intel Xeon)."]}